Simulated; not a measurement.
{"formula": "Ba2SrIr", "space_group": "Immm", "property": "one free layer's structure and bands, and the energy to peel it off the crystal", "method": {"name": "r²SCAN+rVV10", "program": "dft", "known_error": "In our tests its exfoliation energies lay within the wide scatter of measurements for three crystals and 35% under the one measurement for a fourth, and of gapless layers only graphene has been compared, whose work function it put 0.3 eV too low."}, "notes": ["Those differ slightly, which adds to the error of any difference between the runs, and can by itself fail a check.", "The layer's values leave out spin–orbit coupling.", "The layer was relaxed with about 14 Å of vacuum between its images, keeping its symmetry, and wasn't tested for distortions or unstable vibrations. Its cell is converged to about 0.3% by its stress, with any steps made between relaxations in fixed cells.", "The space group and the ground state are the bulk crystal's, as are the sizes of the errors in the later notes, though their warnings about the method hold for the layer too."], "caution": "Some of these results are doubtful; see the notes after them.", "structure": {"free_layer": {"layer_group_in_its_standard_setting": "pmmm", "cell": {"a": 4.467, "b": 5.947, "gamma": 90.0}, "columns": ["element", "x", "y", "height_Å"], "atoms": [["Ba", 0.0, 0.0, -1.999], ["Ba", 0.0, 0.0, 1.999], ["Sr", 0.5, 0.5, 0.0], ["Ir", 0.5, 0.0, 0.0]], "relaxed_in": "r²SCAN+rVV10"}, "bulk_crystal": {"cell": {"a": 4.505, "b": 6.011, "c": 13.366}, "sites": [["Ba", "4i", 0, 0, 0.3511], ["Sr", "2a", 0, 0, 0], ["Ir", "2d", 0.5, 0, 0.5]], "relaxed_in": "r²SCAN+rVV10", "starting_structure": "a calculated one from the Alexandria database"}}, "values": {"exfoliation_energy_meV_per_Å2": 29.9, "exfoliation_energy_meV_per_atom": 203, "layer_band_gap_eV": 0.0, "layer_states_at_fermi_level_per_eV_per_atom": 0.32, "layer_work_function_eV": 2.22, "layer_magnetic_order": "none", "layer_thickness_between_outermost_nuclei_Å": 4.0, "layer_strain_when_freed_percent": {"least": -1.1, "greatest": -0.8}, "layer_spacing_in_the_crystal_Å": 6.68, "shortest_contact_between_layers_Å": 4.63}, "ground_state": {"method": "r²SCAN+rVV10", "program": "dft", "energy_above_hull_meV_per_atom": 30, "magnetic_order": "none"}, "notes_on_the_results": {"notes": ["The shortest contact between the crystal's layers is Ba–Ba, which may be partly a chemical bond, unlike those in the van der Waals crystals of our tests."]}, "run_times": {"this_property": ["r²SCAN+rVV10 single point, 3 runs (4 atoms, 1,080 k-points): 17 to 19 s each on 16 vCPUs (AMD EPYC), summing to 55 s.", "r²SCAN+rVV10 single point, 4 runs (4 atoms, cell with vacuum): from 28 s (108 k-points) to 98 s (108 k-points, spin-polarised) on 4 vCPUs (AMD EPYC), summing to 4.1 min.", "r²SCAN+rVV10 relaxation in a fixed cell, 4 runs (4 atoms, 108 k-points, cell with vacuum): from 30 s (4 steps) to 35 s (3 steps) on 16 vCPUs (AMD EPYC), summing to 2.1 min.", "r²SCAN+rVV10 single point with band energies (4 atoms, 130 k-points, bands at 120 k-points, cell with vacuum): 19 s on 16 vCPUs (AMD EPYC).", "Together these used 70 vCPU-minutes."]}}